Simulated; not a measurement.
{"formula": "Y6C2N", "space_group": "C2/m", "property": "relaxed structure and formation energy", "method": {"name": "r²SCAN+rVV10", "program": "dft", "known_error": "On layered crystals in our tests, it missed measured formation enthalpies by 0.08 eV per atom and volumes by 1.9% on average. Its competing phases and elements may have used any of our builds. Put on one zero, their energies agreed within 0.13 meV per atom in nine of ten, but about one magnetic run in fifty ended in another state."}, "notes": ["A learned potential took the relaxation's first steps, and DFT finished it. No distortion of lower symmetry was looked for, except any that an order of spins or orbitals brings, so the crystal may be unstable against one.", "The hull is built from a list of measured and predicted phases of these elements, in the same method. Most of those were relaxed by a learned potential and then loosely by DFT, which in a few left the potential's cell as it was.", "In our tests the cohesive energies of 22 transition metals missed by 0.4 eV per atom on average, and a compound carries its elements' errors in proportion.", "The states at the Fermi level are averaged over about 0.1 eV.", "A label such as Y1 counts that element's sites, in the structure's order.", "Our list of phases has no other structure of this formula, so none was compared."], "caution": "Some of these results are doubtful; see the notes after them.", "structure": {"cell": {"a": 15.839, "b": 3.57, "c": 7.308, "beta": 105.36}, "sites": [["Y", "4i", 0.1592, 0, 0.0962], ["Y", "4i", 0.1718, 0, 0.5676], ["Y", "4i", 0.4945, 0, 0.7684], ["C", "4i", 0.3358, 0, 0.6712], ["N", "2a", 0, 0, 0]], "relaxed_in": "r²SCAN+rVV10", "before_relaxation": {"source": "a calculated one from the Alexandria database", "space_group": "C2/m", "cell": {"a": 15.903, "b": 3.583, "c": 7.334, "beta": 105.3}, "sites": [["Y", "4i", 0.1596, 0, 0.0963], ["Y", "4i", 0.1718, 0, 0.5681], ["Y", "4i", 0.4944, 0, 0.7673], ["C", "4i", 0.3357, 0, 0.6709], ["N", "2a", 0, 0, 0]]}}, "values": {"formation_energy_eV_per_atom": -0.716, "energy_above_hull_meV_per_atom": 21, "cohesive_energy_eV_per_atom": 5.86, "band_gap_eV": 0.0, "states_at_fermi_level_per_eV_per_atom": 0.54, "unenhanced_sommerfeld_coefficient_mJ_per_K2_per_mol_of_atoms": 1.27, "density_g_per_cm3": 4.76, "volume_Å3_per_atom": 22.14, "magnetic_order": "ferromagnetic", "kind_of_order_is_decided_in_this_method": true, "net_moment_μB_per_formula_unit": 0.96, "dimensions_of_bonding": 2, "is_polar": false, "nearest_neighbours_Å": {"Y–C": 2.43, "Y–N": 2.43}, "neighbours": {"Y1": "1 N at 2.43 Å, 2 C at 2.45 Å and 9 Y at 3.37 to 3.59 Å", "Y2": "3 C (2 at 2.48 and 1 at 2.50 Å) and 9 Y (3 at 3.40, 4 at 3.57 and 2 at 3.59 Å)", "Y3": "1 C at 2.43 Å, 2 N at 2.45 Å and 9 Y at 3.34 to 3.57 Å", "C": "6 Y at 2.43 to 2.50 Å [CY₆ octahedron, angles 86 to 93°]", "N": "6 Y (2 at 2.43 and 4 at 2.45 Å) [NY₆ octahedron, angles 86 to 94°]"}, "lowest_mixture_of_other_formulas": [{"formula": "Y2C", "space_group": "R-3m", "share_of_atoms": 0.667, "formation_energy_eV_per_atom": -0.428, "structure_is_from": "the Materials Project"}, {"formula": "YN", "space_group": "Fm-3m", "share_of_atoms": 0.222, "formation_energy_eV_per_atom": -2.035, "structure_is_from": "the Materials Project"}, {"formula": "Y", "share_of_atoms": 0.111}], "energy_above_that_mixture_meV_per_atom": 21}, "notes_on_the_results": {"notes": ["Through its 2 C and 1 N, Y1 shares edges with 3 Y, and corners with 9 Y (Y–N/C–Y 93 to 180°). Through its 3 C, Y2 shares edges with 3 Y, and corners with 9 Y (Y–C–Y 92 to 179°). Through its 1 C and 2 N, Y3 shares edges with 3 Y, and corners with 9 Y (Y–N/C–Y 93 to 180°).", "The strongest bonds, judged by their lengths, form layers, and the shortest contact between those is Y–Y at 3.92 Å.", "The formation energy is relative to hcp Y (ferromagnetic in r²SCAN+rVV10, unlike the real metal; the moments lower that metal by about 40 meV per Y atom), graphite and N₂ molecules.", "The relaxed crystal is itself among the listed phases, one from Alexandria.", "DFT often gives a metal weak moments that the real one lacks, so this one's may not be real."]}, "run_times": {"relaxation_and_ground_state": ["The learned potential PET-MAD, first guess at the structure, which DFT may not use (9 atoms): 16 s on 4 vCPUs (AMD EPYC).", "r²SCAN+rVV10 single point, 2 runs (9 atoms): 16 s (60 k-points, spin-polarised) and 20 s (160 k-points, light settings) on 4 vCPUs.", "r²SCAN+rVV10 single point, 10 runs (9 atoms): from 10 s (160 k-points, spin-polarised, light settings) to 26 s (525 k-points, spin-polarised) on 16 vCPUs (AMD EPYC), summing to 2.4 min.", "r²SCAN+rVV10 relaxation, 2 runs (9 atoms, 192 k-points, 5 steps): 10 s and 21 s (spin-polarised) on 16 vCPUs (AMD EPYC).", "r²SCAN+rVV10 single point with band energies (9 atoms, 525 k-points, bands at 282 k-points, spin-polarised): 62 s on 16 vCPUs (Intel Xeon).", "Together these used 66 vCPU-minutes."]}}